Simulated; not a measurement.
{"formula": "LaZr9O20", "space_group": "P1", "property": "surface energy and band edges", "of": {"face": "(1 0 0)", "terminations": ["O, with O at 0.28 Å and Zr2O at 0.48 Å beneath it as cut", "O, with Zr2O2 at 0.38 Å and O at 0.80 Å beneath it as cut"]}, "method": {"name": "r²SCAN on a slab", "program": "dft"}, "notes": ["The cut breaks 16.7 Zr–O (2.05 to 2.42 Å) and 1.7 La–O (2.35 Å) bonds per nm², for the two new faces together.", "The slab's two sides differ, so its energy and stress are their means, and any pair of numbers is in the order of the terminations.", "The slab is bare and stoichiometric. A learned potential (PET-OMat) chose its cut.", "The remaining notes are on the crystal's structure and ground state.", "Where the moments lie on non-metals, the gap in r²SCAN can be far narrower than a hybrid functional's.", "r²SCAN can choose the wrong magnetic order, or give one to a crystal that really has none."], "caution": "Some of these results are doubtful; see the notes after them.", "values": {"mean_surface_energy_J_per_m2": null, "ionisation_energy_eV": null, "electron_affinity_eV": null}, "structure": {"cell": {"a": 6.369, "b": 7.333, "c": 8.425, "alpha": 75.19, "beta": 77.26, "gamma": 71.09}, "sites": [["La", "1a", -0.0005, -0.0017, 0.0002], ["Zr", "1a", 0.1982, 0.3097, 0.6034], ["Zr", "1a", 0.2042, 0.8151, 0.6034], ["Zr", "1a", 0.3876, 0.1026, 0.2209], ["Zr", "1a", 0.4182, 0.6161, 0.2086], ["Zr", "1a", 0.5881, 0.9139, 0.8062], ["Zr", "1a", 0.6098, 0.4273, 0.7934], ["Zr", "1a", 0.794, 0.7022, 0.4175], ["Zr", "1a", 0.804, 0.2099, 0.4014], ["Zr", "1a", 0.9769, 0.5021, 0.0102], ["O", "1a", 0.0221, 0.2074, 0.1708], ["O", "1a", 0.133, 0.5645, 0.4226], ["O", "1a", 0.1518, 0.6472, 0.0929], ["O", "1a", 0.1806, 0.1349, 0.4433], ["O", "1a", 0.2421, 0.9838, 0.7498], ["O", "1a", 0.3171, 0.5166, 0.6894], ["O", "1a", 0.3432, 0.3542, 0.0059], ["O", "1a", 0.3996, 0.9186, 0.052], ["O", "1a", 0.4083, 0.7928, 0.3716], ["O", "1a", 0.5124, 0.3152, 0.283], ["O", "1a", 0.5332, 0.1593, 0.6024], ["O", "1a", 0.5982, 0.7265, 0.6439], ["O", "1a", 0.6222, 0.5825, 0.9652], ["O", "1a", 0.6679, 0.1326, 0.8807], ["O", "1a", 0.7227, 0.9593, 0.2451], ["O", "1a", 0.7698, 0.547, 0.2409], ["O", "1a", 0.8138, 0.3868, 0.5571], ["O", "1a", 0.9165, 0.9131, 0.5008], ["O", "1a", 0.9274, 0.7721, 0.8309], ["O", "1a", 0.9814, 0.3438, 0.8278]], "relaxed_in": "r²SCAN", "starting_structure": "a calculated one from the Alexandria database", "slab": {"atoms": 90, "thickness_A": 17.9, "surface_cell": {"a": 7.33, "b": 8.43, "gamma": 75.2}}}, "ground_state": {"method": "r²SCAN", "program": "dft", "energy_above_hull_meV_per_atom": 80, "magnetic_order": "ferromagnetic", "kind_of_order_is_decided_in_this_method": false}, "notes_on_the_results": {"notes": ["As cut, the slab has an electric field inside, from a polar cut or from charge that passes between its sides, and it wasn't relaxed. Another termination of this face needn't have one. Such a field tilts a slab's levels, and makes its energy depend on its thickness. So its figures are unreliable, and none is given as a value.", "The remaining notes are on the crystal's structure and ground state.", "Learned potentials relaxed some other structures of this formula and put them higher, and DFT didn't calculate them, so one may still be lower.", "The magnetic order is undecided, since the lowest states are too close to rank with confidence.", "The gap depends on the order: in r²SCAN and on the same k-points, another state, with opposed spins and no net moment, has a gap that is 0.07 eV wider."], "on_the_method": {"known_error": "None applies, since it gives no value."}}, "run_times": {"this_property": ["The learned potential PET-OMat, first guess at the structure, which DFT may not use (30 atoms): 16 s on 4 vCPUs (AMD EPYC).", "The learned potential PET-OMat, screening and relaxations of candidate slabs, 8 runs: from 9 s (at most 96 atoms) to 9.0 min (at most 200 atoms, 9 faces) on 16 vCPUs, summing to 24 min.", "r²SCAN single point, 26 runs (spin-polarised): from 17 s (30 atoms, 48 k-points) to 14 min (180 atoms, 6 k-points, cell with vacuum) on 16 vCPUs, summing to 2.0 h.", "r²SCAN single point, 3 runs (180 atoms, spin-polarised, cell with vacuum): from 20 min (30 k-points) to 48 min (32 k-points) on 32 vCPUs (Intel Xeon), summing to 1.7 h.", "r²SCAN single point (30 atoms, 99 k-points, spin-polarised): 2.2 min on 4 vCPUs (Intel Xeon 6975P-C).", "r²SCAN relaxation in a fixed cell, 4 runs (spin-polarised, cell with vacuum): from 89 s (60 atoms, 4 k-points, 14 steps) to 15 min (180 atoms, 6 k-points, 16 steps) on 16 vCPUs, summing to 32 min.", "r²SCAN relaxation in a fixed cell (60 atoms, 25 k-points, spin-polarised, cell with vacuum, 10 steps): 18 s on one H100 GPU.", "r²SCAN single point with band energies, 3 runs (spin-polarised): from 14 s (30 atoms, 24 k-points, bands at 1 k-point) to 12 min (180 atoms, 9 k-points, bands at 14 k-points, cell with vacuum) on 16 vCPUs (AMD EPYC), summing to 25 min.", "HSE06 single point with band energies (30 atoms, 24 k-points, bands at 4 k-points, spin-polarised): 97 s on 16 vCPUs (AMD EPYC).", "HSE06 single point (60 atoms, 9 k-points, spin-polarised, cell with vacuum): 13 min on 16 vCPUs (Intel Xeon).", "Together these used 112 vCPU-hours and 18 s of an H100.", "These runs were for 7 cuts of its faces together."]}}